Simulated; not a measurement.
{"formula": "K3Mg2PaSe6", "space_group": "C2/m", "property": "electric field gradients and quadrupole couplings", "method": {"name": "r²SCAN+rVV10", "program": "dft", "known_error": "In our tests on 74 crystals, 83 quadrupole couplings of various elements lay typically 10% from the measured ones, and within 25% four times in five, though small ones can be far off."}, "notes": ["The gradients are for atoms at rest. Vzz is the tensor's principal value of largest size. A coupling is the size of eQVzz/h, for the isotope's tabulated quadrupole moment Q (Stone, IAEA, INDC(NDS)-0833, 2021). A site's number counts its element's sites in the structure's order. The gradients are calculated with harder PAW data than usual, which can change the gradients at elements other than Pa by about a tenth.", "Spin–orbit coupling is left out, which can move the gradients at and beside Pa. In our tests it moved some heavy elements' by next to nothing, and Bi's in Bi₂Se₃ by over half.", "The remaining notes are on the crystal's structure and ground state.", "Few compounds of Pa have been made, so a missing competing phase is likelier than usual.", "The gap in r²SCAN+rVV10 is typically 20 to 30% too narrow, by our tests.", "With spin–orbit coupling a gap in r²SCAN+rVV10 is usually too narrow, so it needn't be nearer the real one than the gap without."], "structure": {"cell": {"a": 7.012, "b": 12.148, "c": 7.912, "beta": 107.15}, "sites": [["K", "2a", 0, 0, 0], ["K", "4g", 0, 0.3317, 0], ["Mg", "4h", 0, 0.1665, 0.5], ["Pa", "2d", 0, 0.5, 0.5], ["Se", "4i", 0.2341, 0, 0.7014], ["Se", "8j", 0.2336, 0.3334, 0.7008]], "relaxed_in": "r²SCAN+rVV10", "starting_structure": "a calculated one from the Alexandria database"}, "values": {"sites": {"K1": {"Vzz_1e21_V_per_m2": -1.96, "asymmetry": 0.05, "isotope": "39K", "quadrupole_coupling_size_MHz": 2.85, "highest_NQR_line_MHz": 1.43}, "K2": {"Vzz_1e21_V_per_m2": -1.95, "asymmetry": 0.02, "isotope": "39K", "quadrupole_coupling_size_MHz": 2.84, "highest_NQR_line_MHz": 1.42}, "Mg": {"Vzz_1e21_V_per_m2": 0.078, "asymmetry": 0.29, "isotope": "25Mg", "quadrupole_coupling_size_MHz": 0.377, "highest_NQR_line_MHz": 0.111}, "Pa": {"Vzz_1e21_V_per_m2": 8.03, "asymmetry": 0.0, "Vzz_axis": "at 57° to its shortest bond (to Se)"}, "Se1": {"Vzz_1e21_V_per_m2": -3.11, "asymmetry": 0.23}, "Se2": {"Vzz_1e21_V_per_m2": -3.06, "asymmetry": 0.26}}}, "ground_state": {"method": "r²SCAN+rVV10", "program": "dft", "energy_above_hull_meV_per_atom": 0, "magnetic_order": "none"}, "run_times": {"this_property": ["r²SCAN+rVV10 single point with electric field gradients (12 atoms, 120 k-points, 800 eV cutoff): 45 s on 16 vCPUs (Intel Xeon)."]}}